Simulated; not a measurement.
{"formula": "(H3O)BePO4", "space_group": "Pna2_1", "property": "relaxed structure and formation energy", "method": {"name": "r²SCAN", "program": "dft", "known_error": "On oxides and halides in our tests, it missed measured formation enthalpies by 0.07 eV per atom and volumes by 1% on average. Its competing phases and elements may have used any of our builds. Put on one zero, their energies agreed within 0.13 meV per atom in nine of ten, but about one magnetic run in fifty ended in another state."}, "notes": ["A learned potential took the relaxation's first steps, and DFT finished it. No distortion of lower symmetry was looked for, except any that an order of spins or orbitals brings, so the crystal may be unstable against one.", "The hull is built from a list of measured and predicted phases of these elements, in the same method. Most of those were relaxed by a learned potential and then loosely by DFT, which in a few left the potential's cell as it was.", "The formation energy leaves out zero-point energy, which matters with so much hydrogen.", "A label such as H1 counts that element's sites, in the structure's order.", "The formation energy is relative to hcp Be, H₂ molecules, black P (measured enthalpies usually start from red P or else from white P, which lies higher) and O₂ molecules.", "The gap in r²SCAN is typically 20 to 30% too narrow, by our tests."], "structure": {"cell": {"a": 8.228, "b": 8.583, "c": 4.915}, "sites": [["Be", "4a", 0.1719, 0.108, 0], ["H", "4a", 0.0479, 0.307, 0.3387], ["H", "4a", 0.0902, 0.6388, 0.0808], ["H", "4a", 0.1159, 0.3922, 0.6167], ["P", "4a", 0.1983, 0.9335, 0.5091], ["O", "4a", 0.0186, 0.9089, 0.5183], ["O", "4a", 0.0226, 0.3213, 0.5331], ["O", "4a", 0.208, 0.2863, 0.0892], ["O", "4a", 0.2431, 0.4835, 0.7201], ["O", "4a", 0.2477, 0.5657, 0.2049]], "relaxed_in": "r²SCAN", "before_relaxation": {"source": "a calculated one from the Open Quantum Materials Database", "space_group": "Pna2_1", "cell": {"a": 8.057, "b": 8.513, "c": 4.902}, "sites": [["Be", "4a", 0.178, 0.1034, 0], ["H", "4a", 0.0539, 0.296, 0.3292], ["H", "4a", 0.0943, 0.6506, 0.072], ["H", "4a", 0.1138, 0.3795, 0.6159], ["P", "4a", 0.2002, 0.9333, 0.5093], ["O", "4a", 0.0155, 0.9159, 0.5146], ["O", "4a", 0.0214, 0.3046, 0.5261], ["O", "4a", 0.2114, 0.2814, 0.0982], ["O", "4a", 0.2349, 0.4785, 0.7186], ["O", "4a", 0.24, 0.5666, 0.2039]]}}, "values": {"formation_energy_eV_per_atom": -1.922, "energy_above_hull_meV_per_atom": 12, "cohesive_energy_eV_per_atom": 4.76, "band_gap_eV": 6.27, "gap_is_direct": true, "least_direct_gap_eV": 6.27, "density_g_per_cm3": 2.35, "volume_Å3_per_atom": 8.68, "magnetic_order": "none", "dimensions_of_bonding": 3, "is_polar": true, "nearest_neighbours_Å": {"H–O": 0.99, "P–O": 1.49, "Be–O": 1.58}, "neighbours": {"Be": "4 O at 1.58 to 1.67 Å [BeO₄ tetrahedron, angles 105 to 116°]", "H1": "1 O at 0.99 Å, facing 1 O at 1.81 Å (O–H···O 145°)", "H2": "1 O at 1.02 Å, facing 1 O at 1.56 Å (O–H···O 169°)", "H3": "2 O at 1.06 and 1.40 Å (178° apart)", "P": "4 O at 1.49 to 1.56 Å", "O1, O3 and O5": "1 P at 1.49 to 1.55 Å and 1 Be at 1.58 to 1.64 Å", "O2": "3 H (1 at 0.99, 1 at 1.02 and 1 at 1.06 Å)", "O4": "1 H at 1.40 Å, 1 P at 1.56 Å and 1 Be at 1.67 Å"}, "lowest_mixture_of_other_formulas": [{"formula": "Be3(PO4)2·2H2O", "space_group": "C2/c", "share_of_atoms": 0.518, "formation_energy_eV_per_atom": -2.207, "structure_is_from": "the Materials Project"}, {"formula": "(H3PO4)2·H2O", "space_group": "P2_1/c", "share_of_atoms": 0.345, "formation_energy_eV_per_atom": -1.527, "structure_is_from": "the Materials Project"}, {"formula": "Be2(PO4)(OH)·2H2O", "space_group": "P2_1/c", "share_of_atoms": 0.136, "formation_energy_eV_per_atom": -1.927, "structure_is_by_analogy": true}], "energy_above_that_mixture_meV_per_atom": 12}, "notes_on_the_results": {"notes": ["Through its 4 O, Be shares corners with 4 P. Through its 4 O, P shares corners with 4 Be.", "Another structure of this formula, one from the Materials Project in space group Pna2_1 too, lies 3 meV per atom below the crystal, which counts as a tie, and its volume is about 4% larger.", "No moments survive from a start with parallel spins.", "The band gap is direct, at Γ."]}, "run_times": {"relaxation_and_ground_state": ["The learned potential PET-MAD, first guess at the structure, which DFT may not use (40 atoms): 25 s on 4 vCPUs (AMD EPYC).", "r²SCAN single point (40 atoms, 24 k-points, spin-polarised): 37 s on 4 vCPUs (Intel Xeon).", "r²SCAN single point (40 atoms, 128 k-points): 19 s on 16 vCPUs (Intel Xeon).", "r²SCAN relaxation (40 atoms, 24 k-points, 7 steps): 11 s on 16 vCPUs (AMD EPYC).", "r²SCAN single point with band energies (40 atoms, 24 k-points, bands at 55 k-points): 11 s on 16 vCPUs (AMD EPYC).", "r²SCAN single point with band energies (40 atoms, 24 k-points, bands at 4 k-points): 19 s on 4 vCPUs (Intel Xeon).", "Together these used 16 vCPU-minutes."]}}